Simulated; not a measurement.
{"material": "amorphous Be₀.₉Ti₀.₁O₁.₁ on 4H-SiC", "family": "amorphous insulators on GaN and silicon carbide", "design": {"channel": "4H-SiC", "host": "Be", "guest": "Ti", "share": 0.1, "nitrogen": 0}, "what": "one periodic stack of amorphous Be₀.₉Ti₀.₁O₁.₁ and 4H-SiC(0001), with two interfaces", "formula": "Be57Ti6C120H24O81Si120", "method": "Quenched from the melt with the learned potential PET-MAD, and partly relaxed in r²SCAN with the channel's inner planes held. The barriers use this stack's line-up, HSE06 edges for the channel, and dielectric-dependent PBE0 edges for the vibrating glass. The channel is two mirrored halves, whose backs are capped with hydrogen and face each other across a gap.", "check_against_measurements": {"summary": "Barriers for holes were compared with 18 photoemission values from three groups, mostly of simple oxides on GaN. A change of insulator within one group's values was 0.63 eV off, against 1.03 eV for predicting no change, but among the metal oxides alone it was hardly better than predicting no change. Barriers for electrons failed the same check (1.6 eV off, no better than no change), and oxynitrides, the interface's own dipole and the other properties are unchecked.", "properties": {"barrier for holes": {"bar": "missed, with an error in a change of 0.63 eV, where 0.5 was allowed and predicting no change gives 1.03", "least_change_taken_as_resolved": "0.65 eV"}}, "failed": {"barrier for electrons": "an error in a change of 1.63 eV, against a bar of 0.50 and 1.60 for predicting no change"}}, "known_limit": "Against 12 measured cases on GaN and SiC, ten of this method's conduction edges were within about 0.8 eV, as often high as low. MgO's was about 3 eV too low, and that of an oxide of Al and Ti 1.5 eV too high. So a change in the barrier for electrons between insulators was no better than predicting none.", "caveats": ["By our own rule, a cell is partly crystallised if its cations' strongest Bragg peak is over half a perfect crystal's. Glassy ones have 0.15 to 0.4 of it, and some lie between.", "The hybrid's gaps of these glasses can miss those of real films by about 2 eV either way. Silica's is 9.9 eV against a measured 8.9 (Afanas'ev and Stesmans, 2000), and MgO's barriers on GaN are 2.3 eV for holes and 0.1 for electrons, against a measured 1.2 and 2.8 (Supardan and colleagues, 2019)."], "quench_ps": 14.4, "partly_crystallised": false, "strongest_bragg_peak_of_the_cations": 0.131, "barriers_ev": {"electrons": 0.795, "holes": 2.749}, "r2scan_gap_at_one_k_point_ev": 1.143, "largest_force_left_ev_angstrom": 0.129, "structure_from_learned_potential": {"lattice_angstrom": [[9.228, 5.328, 0.0], [-9.228, 5.328, 0.0], [0.0, 0.0, 43.857]], "sites_fractional": [["Si", 0.9969, 0.5031, 0.6246], ["Si", 0.1649, 0.8374, 0.6228], ["Si", 0.9968, 0.0015, 0.6231], ["Si", 0.1641, 0.3334, 0.6244], ["Si", 0.3258, 0.6665, 0.6243], ["Si", 0.3323, 0.1729, 0.6234], ["Si", 0.494, 0.4996, 0.6243], ["Si", 0.6571, 0.8288, 0.6268], ["Si", 0.4984, 0.0089, 0.6253], ["Si", 0.6681, 0.3439, 0.626], ["Si", 0.8332, 0.6723, 0.6268], ["Si", 0.8356, 0.168, 0.6242], ["C", 0.1637, 0.6695, 0.6101], ["C", 0.3329, 0.0054, 0.6101], ["C", 0.1641, 0.1681, 0.6097], ["C", 0.3286, 0.5005, 0.6098], ["C", 0.4955, 0.8376, 0.6116], ["C", 0.4992, 0.3366, 0.6101], ["C", 0.6635, 0.6663, 0.6116], ["C", 0.8269, 0.9966, 0.611], ["C", 0.6687, 0.1727, 0.612], ["C", 0.8329, 0.5065, 0.6106], ["C", 0.9975, 0.836, 0.6096], ["C", 0.9996, 0.3356, 0.6105], ["Si", 0.1661, 0.6669, 0.5672], ["Si", 0.3335, 0.0009, 0.5671], ["Si", 0.1663, 0.167, 0.5669], ["Si", 0.3323, 0.4998, 0.5672], ["Si", 0.4995, 0.8344, 0.568], ["Si", 0.5003, 0.3343, 0.5673], ["Si", 0.6664, 0.6665, 0.5681], ["Si", 0.8315, 0.9985, 0.5676], ["Si", 0.6672, 0.1679, 0.568], ["Si", 0.833, 0.5015, 0.5678], ["Si", 0.9989, 0.8332, 0.5671], ["Si", 0.0002, 0.3338, 0.5674], ["C", 0.1667, 0.5, 0.5532], ["C", 0.3333, 0.8333, 0.5532], ["C", 0.1667, 1.0, 0.5532], ["C", 0.3333, 0.3333, 0.5532], ["C", 0.5, 0.6667, 0.5532], ["C", 0.5, 0.1667, 0.5532], ["C", 0.6667, 0.5, 0.5532], ["C", 0.8333, 0.8333, 0.5532], ["C", 0.6667, 1.0, 0.5532], ["C", 0.8333, 0.3333, 0.5532], ["C", 0.0, 0.6667, 0.5532], ["C", 0.0, 0.1667, 0.5532], ["Si", 0.1667, 0.5, 0.51], ["Si", 0.3333, 0.8333, 0.51], ["Si", 0.1667, 1.0, 0.51], ["Si", 0.3333, 0.3333, 0.51], ["Si", 0.5, 0.6667, 0.51], ["Si", 0.5, 0.1667, 0.51], ["Si", 0.6667, 0.5, 0.51], ["Si", 0.8333, 0.8333, 0.51], ["Si", 0.6667, 1.0, 0.51], ["Si", 0.8333, 0.3333, 0.51], ["Si", 0.0, 0.6667, 0.51], ["Si", 0.0, 0.1667, 0.51], ["C", 0.1667, 0.6667, 0.4957], ["C", 0.3333, 0.0, 0.4957], ["C", 0.1667, 0.1667, 0.4957], ["C", 0.3333, 0.5, 0.4957], ["C", 0.5, 0.8333, 0.4957], ["C", 0.5, 0.3333, 0.4957], ["C", 0.6667, 0.6667, 0.4957], ["C", 0.8333, 0.0, 0.4957], ["C", 0.6667, 0.1667, 0.4957], ["C", 0.8333, 0.5, 0.4957], ["C", 0.0, 0.8333, 0.4957], ["C", 0.0, 0.3333, 0.4957], ["Si", 0.1667, 0.6667, 0.4526], ["Si", 0.3333, 0.0, 0.4526], ["Si", 0.1667, 0.1667, 0.4526], ["Si", 0.3333, 0.5, 0.4526], ["Si", 0.5, 0.8333, 0.4526], ["Si", 0.5, 0.3333, 0.4526], ["Si", 0.6667, 0.6667, 0.4526], ["Si", 0.8333, 0.0, 0.4526], ["Si", 0.6667, 0.1667, 0.4526], ["Si", 0.8333, 0.5, 0.4526], ["Si", 0.0, 0.8333, 0.4526], ["Si", 0.0, 0.3333, 0.4526], ["C", 1.0, 0.5, 0.4384], ["C", 0.1667, 0.8333, 0.4384], ["C", 0.0, 0.0, 0.4384], ["C", 0.1667, 0.3333, 0.4384], ["C", 0.3333, 0.6667, 0.4384], ["C", 0.3333, 0.1667, 0.4384], ["C", 0.5, 0.5, 0.4384], ["C", 0.6667, 0.8333, 0.4384], ["C", 0.5, 1.0, 0.4384], ["C", 0.6667, 0.3333, 0.4384], ["C", 0.8333, 0.6667, 0.4384], ["C", 0.8333, 0.1667, 0.4384], ["Si", 1.0, 0.5, 0.3952], ["Si", 0.1667, 0.8333, 0.3952], ["Si", 0.0, 0.0, 0.3952], ["Si", 0.1667, 0.3333, 0.3952], ["Si", 0.3333, 0.6667, 0.3952], ["Si", 0.3333, 0.1667, 0.3952], ["Si", 0.5, 0.5, 0.3952], ["Si", 0.6667, 0.8333, 0.3952], ["Si", 0.5, 1.0, 0.3952], ["Si", 0.6667, 0.3333, 0.3952], ["Si", 0.8333, 0.6667, 0.3952], ["Si", 0.8333, 0.1667, 0.3952], ["C", 0.1667, 0.6667, 0.3808], ["C", 0.3333, 0.0, 0.3808], ["C", 0.1667, 0.1667, 0.3808], ["C", 0.3333, 0.5, 0.3808], ["C", 0.5, 0.8333, 0.3808], ["C", 0.5, 0.3333, 0.3808], ["C", 0.6667, 0.6667, 0.3808], ["C", 0.8333, 0.0, 0.3808], ["C", 0.6667, 0.1667, 0.3808], ["C", 0.8333, 0.5, 0.3808], ["C", 0.0, 0.8333, 0.3808], ["C", 0.0, 0.3333, 0.3808], ["H", 0.1667, 0.6667, 0.3564], ["H", 0.3333, 0.0, 0.3564], ["H", 0.1667, 0.1667, 0.3564], ["H", 0.3333, 0.5, 0.3564], ["H", 0.5, 0.8333, 0.3564], ["H", 0.5, 0.3333, 0.3564], ["H", 0.6667, 0.6667, 0.3564], ["H", 0.8333, 0.0, 0.3564], ["H", 0.6667, 0.1667, 0.3564], ["H", 0.8333, 0.5, 0.3564], ["H", 0.0, 0.8333, 0.3564], ["H", 0.0, 0.3333, 0.3564], ["Si", 0.9937, 0.4888, 0.9988], ["Si", 0.1739, 0.8361, 0.998], ["Si", 0.0109, 0.999, 0.997], ["Si", 0.1617, 0.329, 0.9991], ["Si", 0.3389, 0.666, 0.9991], ["Si", 0.3385, 0.173, 0.0003], ["Si", 0.5054, 0.5049, 0.0001], ["Si", 0.6687, 0.8354, 0.0009], ["Si", 0.4993, 0.0009, 0.9994], ["Si", 0.6695, 0.3416, 0.9988], ["Si", 0.839, 0.6714, 0.0013], ["Si", 0.8291, 0.1598, 0.0018], ["C", 0.1669, 0.6624, 0.0111], ["C", 0.3354, 0.002, 0.0141], ["C", 0.1683, 0.1678, 0.0138], ["C", 0.3333, 0.497, 0.0131], ["C", 0.5006, 0.8345, 0.0148], ["C", 0.5055, 0.3394, 0.0144], ["C", 0.6703, 0.6699, 0.0151], ["C", 0.8391, 0.9977, 0.0138], ["C", 0.6656, 0.1699, 0.0135], ["C", 0.8364, 0.5021, 0.0144], ["C", 0.007, 0.8341, 0.0138], ["C", 0.9978, 0.3287, 0.015], ["Si", 0.1665, 0.666, 0.0562], ["Si", 0.3335, 0.0001, 0.0571], ["Si", 0.1663, 0.1666, 0.0569], ["Si", 0.3332, 0.4991, 0.0569], ["Si", 0.4998, 0.8335, 0.0574], ["Si", 0.5014, 0.3346, 0.0574], ["Si", 0.6672, 0.6673, 0.0577], ["Si", 0.8351, 0.9993, 0.0571], ["Si", 0.6659, 0.1676, 0.057], ["Si", 0.8339, 0.5001, 0.0574], ["Si", 0.0016, 0.834, 0.057], ["Si", 0.9998, 0.3326, 0.0576], ["C", 0.1667, 0.5, 0.0716], ["C", 0.3333, 0.8333, 0.0716], ["C", 0.1667, 1.0, 0.0716], ["C", 0.3333, 0.3333, 0.0716], ["C", 0.5, 0.6667, 0.0716], ["C", 0.5, 0.1667, 0.0716], ["C", 0.6667, 0.5, 0.0716], ["C", 0.8333, 0.8333, 0.0716], ["C", 0.6667, 1.0, 0.0716], ["C", 0.8333, 0.3333, 0.0716], ["C", 0.0, 0.6667, 0.0716], ["C", 0.0, 0.1667, 0.0716], ["Si", 0.1667, 0.5, 0.1148], ["Si", 0.3333, 0.8333, 0.1148], ["Si", 0.1667, 1.0, 0.1148], ["Si", 0.3333, 0.3333, 0.1148], ["Si", 0.5, 0.6667, 0.1148], ["Si", 0.5, 0.1667, 0.1148], ["Si", 0.6667, 0.5, 0.1148], ["Si", 0.8333, 0.8333, 0.1148], ["Si", 0.6667, 1.0, 0.1148], ["Si", 0.8333, 0.3333, 0.1148], ["Si", 0.0, 0.6667, 0.1148], ["Si", 0.0, 0.1667, 0.1148], ["C", 0.1667, 0.6667, 0.1292], ["C", 0.3333, 0.0, 0.1292], ["C", 0.1667, 0.1667, 0.1292], ["C", 0.3333, 0.5, 0.1292], ["C", 0.5, 0.8333, 0.1292], ["C", 0.5, 0.3333, 0.1292], ["C", 0.6667, 0.6667, 0.1292], ["C", 0.8333, 0.0, 0.1292], ["C", 0.6667, 0.1667, 0.1292], ["C", 0.8333, 0.5, 0.1292], ["C", 0.0, 0.8333, 0.1292], ["C", 0.0, 0.3333, 0.1292], ["Si", 0.1667, 0.6667, 0.1722], ["Si", 0.3333, 0.0, 0.1722], ["Si", 0.1667, 0.1667, 0.1722], ["Si", 0.3333, 0.5, 0.1722], ["Si", 0.5, 0.8333, 0.1722], ["Si", 0.5, 0.3333, 0.1722], ["Si", 0.6667, 0.6667, 0.1722], ["Si", 0.8333, 0.0, 0.1722], ["Si", 0.6667, 0.1667, 0.1722], ["Si", 0.8333, 0.5, 0.1722], ["Si", 0.0, 0.8333, 0.1722], ["Si", 0.0, 0.3333, 0.1722], ["C", 1.0, 0.5, 0.1865], ["C", 0.1667, 0.8333, 0.1865], ["C", 0.0, 0.0, 0.1865], ["C", 0.1667, 0.3333, 0.1865], ["C", 0.3333, 0.6667, 0.1865], ["C", 0.3333, 0.1667, 0.1865], ["C", 0.5, 0.5, 0.1865], ["C", 0.6667, 0.8333, 0.1865], ["C", 0.5, 1.0, 0.1865], ["C", 0.6667, 0.3333, 0.1865], ["C", 0.8333, 0.6667, 0.1865], ["C", 0.8333, 0.1667, 0.1865], ["Si", 1.0, 0.5, 0.2296], ["Si", 0.1667, 0.8333, 0.2296], ["Si", 0.0, 0.0, 0.2296], ["Si", 0.1667, 0.3333, 0.2296], ["Si", 0.3333, 0.6667, 0.2296], ["Si", 0.3333, 0.1667, 0.2296], ["Si", 0.5, 0.5, 0.2296], ["Si", 0.6667, 0.8333, 0.2296], ["Si", 0.5, 1.0, 0.2296], ["Si", 0.6667, 0.3333, 0.2296], ["Si", 0.8333, 0.6667, 0.2296], ["Si", 0.8333, 0.1667, 0.2296], ["C", 0.1667, 0.6667, 0.244], ["C", 0.3333, 0.0, 0.244], ["C", 0.1667, 0.1667, 0.244], ["C", 0.3333, 0.5, 0.244], ["C", 0.5, 0.8333, 0.244], ["C", 0.5, 0.3333, 0.244], ["C", 0.6667, 0.6667, 0.244], ["C", 0.8333, 0.0, 0.244], ["C", 0.6667, 0.1667, 0.244], ["C", 0.8333, 0.5, 0.244], ["C", 0.0, 0.8333, 0.244], ["C", 0.0, 0.3333, 0.244], ["H", 0.1667, 0.6667, 0.2684], ["H", 0.3333, 0.0, 0.2684], ["H", 0.1667, 0.1667, 0.2684], ["H", 0.3333, 0.5, 0.2684], ["H", 0.5, 0.8333, 0.2684], ["H", 0.5, 0.3333, 0.2684], ["H", 0.6667, 0.6667, 0.2684], ["H", 0.8333, 0.0, 0.2684], ["H", 0.6667, 0.1667, 0.2684], ["H", 0.8333, 0.5, 0.2684], ["H", 0.0, 0.8333, 0.2684], ["H", 0.0, 0.3333, 0.2684], ["O", 0.128, 0.322, 0.9616], ["O", 0.6524, 0.8377, 0.9634], ["Be", 0.785, 0.5182, 0.8873], ["O", 0.259, 0.7603, 0.7097], ["O", 0.2434, 0.6248, 0.8552], ["O", 0.7132, 0.1799, 0.7634], ["Be", 0.4595, 0.0009, 0.8047], ["O", 0.7153, 0.8123, 0.8107], ["O", 0.1212, 0.4858, 0.7099], ["Be", 0.6567, 0.9916, 0.9498], ["Ti", 0.5611, 0.5663, 0.8883], ["O", 0.5278, 0.8629, 0.8609], ["Be", 0.2702, 0.6266, 0.699], ["O", 0.3619, 0.4708, 0.8684], ["O", 0.3555, 0.196, 0.9648], ["O", 0.3372, 0.1956, 0.8677], ["O", 0.6962, 0.2191, 0.7046], ["Be", 0.5514, 0.6891, 0.7908], ["O", 0.6579, 0.9863, 0.9147], ["O", 0.2346, 0.118, 0.8109], ["Be", 0.2604, 0.2707, 0.7987], ["Be", 0.7449, 0.1535, 0.7961], ["O", 0.2971, 0.0357, 0.9184], ["O", 0.2259, 0.3697, 0.816], ["Be", 0.7646, 0.1782, 0.7312], ["Be", 0.307, 0.6673, 0.9293], ["O", 0.6567, 0.6934, 0.859], ["Be", 0.7355, 0.6947, 0.8289], ["O", 0.2182, 0.5123, 0.9146], ["Be", 0.4727, 0.6557, 0.6717], ["O", 0.3433, 0.3587, 0.7119], ["O", 0.0134, 0.3918, 0.8652], ["O", 0.7854, 0.1184, 0.8647], ["Be", 0.3527, 0.9297, 0.9381], ["O", 0.6836, 0.3822, 0.9608], ["Be", 0.4703, 0.5138, 0.713], ["Be", 0.9267, 0.0296, 0.7383], ["O", 0.3385, 0.1894, 0.6614], ["Be", 0.0296, 0.7849, 0.8822], ["Be", 0.2882, 0.0852, 0.7772], ["Ti", 0.1453, 0.0707, 0.8469], ["O", 0.7736, 0.5905, 0.8145], ["Be", 0.7892, 0.1117, 0.9011], ["O", 0.3232, 0.2596, 0.7662], ["O", 0.6118, 0.4177, 0.8745], ["O", 0.3649, 0.6616, 0.9621], ["Ti", 0.9636, 0.2096, 0.8487], ["O", 0.9814, 0.4615, 0.7615], ["Be", 0.3788, 0.0863, 0.6782], ["Be", 0.9995, 0.2117, 0.7785], ["Be", 0.223, 0.3835, 0.9319], ["Be", 0.9431, 0.3784, 0.8973], ["O", 0.8672, 0.5077, 0.7108], ["O", 0.9998, 0.0007, 0.6615], ["O", 0.6197, 0.3704, 0.7694], ["O", 0.3258, 0.6525, 0.6611], ["O", 0.8589, 0.7087, 0.6637], ["Be", 0.189, 0.8517, 0.8287], ["Be", 0.6723, 0.5284, 0.9502], ["O", 0.9586, 0.439, 0.9621], ["O", 0.5341, 0.5373, 0.9624], ["O", 0.4909, 0.0395, 0.6628], ["Be", 0.5999, 0.0422, 0.854], ["O", 0.6384, 0.594, 0.7176], ["Be", 0.8603, 0.9539, 0.8031], ["Be", 0.5103, 0.255, 0.8683], ["Be", 0.3188, 0.1848, 0.9322], ["O", 0.3647, 0.8186, 0.9151], ["O", 0.4363, 0.0846, 0.7784], ["O", 0.504, 0.9942, 0.9619], ["O", 0.67, 0.3673, 0.6621], ["Be", 0.5258, 0.6842, 0.9493], ["Ti", 0.0001, 0.1563, 0.6862], ["O", 0.8627, 0.1608, 0.661], ["O", 0.1551, 0.953, 0.7603], ["O", 0.9087, 0.6796, 0.7549], ["Ti", 0.8331, 0.6992, 0.7171], ["O", 0.0068, 0.8211, 0.9146], ["Be", 0.118, 0.9251, 0.9401], ["Be", 0.1859, 0.839, 0.6953], ["Be", 0.3765, 0.7645, 0.8394], ["Be", 0.7403, 0.3695, 0.6921], ["O", 0.9242, 0.2457, 0.9149], ["O", 0.5038, 0.1058, 0.8696], ["Be", 0.082, 0.5335, 0.8469], ["O", 0.9614, 0.0354, 0.8309], ["Be", 0.5859, 0.2122, 0.769], ["O", 0.9192, 0.6475, 0.8654], ["Be", 0.6009, 0.0715, 0.6904], ["O", 0.8785, 0.1339, 0.7196], ["O", 0.1165, 0.3139, 0.7556], ["O", 0.1105, 0.1999, 0.8707], ["O", 0.5475, 0.9437, 0.7138], ["O", 0.5177, 0.6839, 0.9126], ["Be", 0.0036, 0.5059, 0.6942], ["O", 0.3013, 0.3093, 0.9172], ["O", 0.0974, 0.1063, 0.7201], ["O", 0.4485, 0.6704, 0.8202], ["O", 0.543, 0.5402, 0.7815], ["O", 0.1959, 0.8527, 0.9606], ["Be", 0.3344, 0.5094, 0.8326], ["Ti", 0.6071, 0.8059, 0.7245], ["Be", 0.9291, 0.6361, 0.8278], ["O", 0.8289, 0.6647, 0.9638], ["O", 0.0374, 0.9894, 0.9609], ["O", 0.6182, 0.0668, 0.8172], ["Be", 0.9114, 0.5377, 0.746], ["O", 0.1653, 0.3067, 0.6626], ["Be", 0.3383, 0.0449, 0.883], ["O", 0.8493, 0.4416, 0.9081], ["Be", 0.2237, 0.2683, 0.7381], ["O", 0.9184, 0.2555, 0.8047], ["Be", 0.2633, 0.5359, 0.8813], ["O", 0.3343, 0.8661, 0.8205], ["O", 0.1703, 0.9141, 0.8623], ["Be", 0.2805, 0.2985, 0.8819], ["O", 0.0414, 0.8413, 0.7063], ["O", 0.9966, 0.5029, 0.6607], ["Be", 0.8278, 0.4201, 0.9426], ["Be", 0.9577, 0.2744, 0.9495], ["O", 0.4625, 0.4937, 0.6615], ["O", 0.5586, 0.7822, 0.7614], ["Be", 0.0424, 0.812, 0.7759], ["O", 0.3155, 0.0098, 0.7084], ["Be", 0.5916, 0.7821, 0.8407], ["O", 0.6225, 0.7981, 0.6632], ["Be", 0.8655, 0.7233, 0.9305], ["O", 0.7227, 0.5969, 0.9151], ["O", 0.4343, 0.6399, 0.7078], ["Be", 0.3844, 0.9077, 0.7179], ["Be", 0.0848, 0.4278, 0.7426], ["Be", 0.3303, 0.3347, 0.6768], ["O", 0.1575, 0.8528, 0.6597], ["Be", 0.0081, 0.8536, 0.6718], ["Be", 0.6738, 0.5141, 0.7885], ["O", 0.0473, 0.7962, 0.8108], ["O", 0.9967, 0.5353, 0.8196], ["Be", 0.5185, 0.8533, 0.8999], ["O", 0.9194, 0.0449, 0.7737], ["Be", 0.4824, 0.3874, 0.7678], ["Be", 0.9675, 0.4253, 0.7958], ["O", 0.8136, 0.1421, 0.9646], ["O", 0.8149, 0.8657, 0.7245], ["Be", 0.1502, 0.9866, 0.7261]]}, "structure_after_r2scan": {"lattice_angstrom": [[9.228, 5.328, 0.0], [-9.228, 5.328, 0.0], [0.0, 0.0, 43.857]], "sites_fractional": [["Si", 0.9969, 0.5014, 0.6247], ["Si", 0.1654, 0.836, 0.623], ["Si", 0.9968, 0.0001, 0.6232], ["Si", 0.1637, 0.3317, 0.6245], ["Si", 0.3256, 0.6649, 0.6244], ["Si", 0.3323, 0.1711, 0.6235], ["Si", 0.494, 0.498, 0.6247], ["Si", 0.6569, 0.8275, 0.627], ["Si", 0.4983, 0.0068, 0.6252], ["Si", 0.6679, 0.3418, 0.6263], ["Si", 0.833, 0.6703, 0.6269], ["Si", 0.8354, 0.1668, 0.6244], ["C", 0.1635, 0.6682, 0.6102], ["C", 0.3327, 0.0038, 0.6102], ["C", 0.1639, 0.1666, 0.6098], ["C", 0.3289, 0.4993, 0.61], ["C", 0.4955, 0.8361, 0.6117], ["C", 0.499, 0.3353, 0.6104], ["C", 0.6636, 0.6651, 0.612], ["C", 0.8269, 0.9955, 0.6112], ["C", 0.6685, 0.1712, 0.6122], ["C", 0.8327, 0.5048, 0.6108], ["C", 0.9976, 0.8346, 0.61], ["C", 0.9994, 0.3344, 0.6106], ["Si", 0.1661, 0.6667, 0.5673], ["Si", 0.3335, 0.0007, 0.5672], ["Si", 0.1663, 0.1666, 0.567], ["Si", 0.3322, 0.4994, 0.5673], ["Si", 0.4995, 0.8341, 0.568], ["Si", 0.5003, 0.3342, 0.5674], ["Si", 0.6664, 0.666, 0.5682], ["Si", 0.8314, 0.9982, 0.5677], ["Si", 0.6673, 0.1677, 0.5681], ["Si", 0.833, 0.5012, 0.5679], ["Si", 0.999, 0.8329, 0.5672], ["Si", 0.0002, 0.3336, 0.5675], ["C", 0.1667, 0.5, 0.5532], ["C", 0.3333, 0.8333, 0.5532], ["C", 0.1667, 1.0, 0.5532], ["C", 0.3333, 0.3333, 0.5532], ["C", 0.5, 0.6667, 0.5532], ["C", 0.5, 0.1667, 0.5532], ["C", 0.6667, 0.5, 0.5532], ["C", 0.8333, 0.8333, 0.5532], ["C", 0.6667, 1.0, 0.5532], ["C", 0.8333, 0.3333, 0.5532], ["C", 0.0, 0.6667, 0.5532], ["C", 0.0, 0.1667, 0.5532], ["Si", 0.1667, 0.5, 0.51], ["Si", 0.3333, 0.8333, 0.51], ["Si", 0.1667, 1.0, 0.51], ["Si", 0.3333, 0.3333, 0.51], ["Si", 0.5, 0.6667, 0.51], ["Si", 0.5, 0.1667, 0.51], ["Si", 0.6667, 0.5, 0.51], ["Si", 0.8333, 0.8333, 0.51], ["Si", 0.6667, 1.0, 0.51], ["Si", 0.8333, 0.3333, 0.51], ["Si", 0.0, 0.6667, 0.51], ["Si", 0.0, 0.1667, 0.51], ["C", 0.1667, 0.6667, 0.4957], ["C", 0.3333, 0.0, 0.4957], ["C", 0.1667, 0.1667, 0.4957], ["C", 0.3333, 0.5, 0.4957], ["C", 0.5, 0.8333, 0.4957], ["C", 0.5, 0.3333, 0.4957], ["C", 0.6667, 0.6667, 0.4957], ["C", 0.8333, 0.0, 0.4957], ["C", 0.6667, 0.1667, 0.4957], ["C", 0.8333, 0.5, 0.4957], ["C", 0.0, 0.8333, 0.4957], ["C", 0.0, 0.3333, 0.4957], ["Si", 0.1667, 0.6667, 0.4526], ["Si", 0.3333, 0.0, 0.4526], ["Si", 0.1667, 0.1667, 0.4526], ["Si", 0.3333, 0.5, 0.4526], ["Si", 0.5, 0.8333, 0.4526], ["Si", 0.5, 0.3333, 0.4526], ["Si", 0.6667, 0.6667, 0.4526], ["Si", 0.8333, 0.0, 0.4526], ["Si", 0.6667, 0.1667, 0.4526], ["Si", 0.8333, 0.5, 0.4526], ["Si", 0.0, 0.8333, 0.4526], ["Si", 0.0, 0.3333, 0.4526], ["C", 1.0, 0.5, 0.4384], ["C", 0.1667, 0.8333, 0.4384], ["C", 0.0, 0.0, 0.4384], ["C", 0.1667, 0.3333, 0.4384], ["C", 0.3333, 0.6667, 0.4384], ["C", 0.3333, 0.1667, 0.4384], ["C", 0.5, 0.5, 0.4384], ["C", 0.6667, 0.8333, 0.4384], ["C", 0.5, 1.0, 0.4384], ["C", 0.6667, 0.3333, 0.4384], ["C", 0.8333, 0.6667, 0.4384], ["C", 0.8333, 0.1667, 0.4384], ["Si", 1.0, 0.5, 0.3952], ["Si", 0.1667, 0.8333, 0.3952], ["Si", 0.0, 0.0, 0.3952], ["Si", 0.1667, 0.3333, 0.3952], ["Si", 0.3333, 0.6667, 0.3952], ["Si", 0.3333, 0.1667, 0.3952], ["Si", 0.5, 0.5, 0.3952], ["Si", 0.6667, 0.8333, 0.3952], ["Si", 0.5, 1.0, 0.3952], ["Si", 0.6667, 0.3333, 0.3952], ["Si", 0.8333, 0.6667, 0.3952], ["Si", 0.8333, 0.1667, 0.3952], ["C", 0.1667, 0.6667, 0.3808], ["C", 0.3333, 0.0, 0.3808], ["C", 0.1667, 0.1667, 0.3808], ["C", 0.3333, 0.5, 0.3808], ["C", 0.5, 0.8333, 0.3808], ["C", 0.5, 0.3333, 0.3808], ["C", 0.6667, 0.6667, 0.3808], ["C", 0.8333, 0.0, 0.3808], ["C", 0.6667, 0.1667, 0.3808], ["C", 0.8333, 0.5, 0.3808], ["C", 0.0, 0.8333, 0.3808], ["C", 0.0, 0.3333, 0.3808], ["H", 0.1667, 0.6667, 0.3564], ["H", 0.3333, 0.0, 0.3564], ["H", 0.1667, 0.1667, 0.3564], ["H", 0.3333, 0.5, 0.3564], ["H", 0.5, 0.8333, 0.3564], ["H", 0.5, 0.3333, 0.3564], ["H", 0.6667, 0.6667, 0.3564], ["H", 0.8333, 0.0, 0.3564], ["H", 0.6667, 0.1667, 0.3564], ["H", 0.8333, 0.5, 0.3564], ["H", 0.0, 0.8333, 0.3564], ["H", 0.0, 0.3333, 0.3564], ["Si", 0.9937, 0.488, 0.9991], ["Si", 0.1735, 0.8347, 0.9985], ["Si", 0.0096, 0.9974, 0.9976], ["Si", 0.1614, 0.3275, 0.9994], ["Si", 0.3383, 0.6644, 0.9994], ["Si", 0.3378, 0.1713, 0.0005], ["Si", 0.5047, 0.503, 0.0005], ["Si", 0.6678, 0.8337, 0.0012], ["Si", 0.4988, 0.9993, 0.9997], ["Si", 0.6691, 0.3397, 0.9991], ["Si", 0.8383, 0.6699, 0.0016], ["Si", 0.8286, 0.1587, 0.0019], ["C", 0.1668, 0.6615, 0.0112], ["C", 0.3351, 0.001, 0.0142], ["C", 0.168, 0.1665, 0.014], ["C", 0.3328, 0.4957, 0.0132], ["C", 0.4999, 0.8331, 0.015], ["C", 0.5048, 0.3376, 0.0145], ["C", 0.6699, 0.6686, 0.0152], ["C", 0.8383, 0.9966, 0.014], ["C", 0.6653, 0.1687, 0.0136], ["C", 0.8361, 0.5011, 0.0145], ["C", 0.0062, 0.8324, 0.014], ["C", 0.9975, 0.3276, 0.015], ["Si", 0.1664, 0.6656, 0.0563], ["Si", 0.3335, 0.9999, 0.0571], ["Si", 0.1662, 0.1664, 0.057], ["Si", 0.3331, 0.4986, 0.0569], ["Si", 0.4995, 0.8332, 0.0575], ["Si", 0.5012, 0.3344, 0.0574], ["Si", 0.6672, 0.6672, 0.0578], ["Si", 0.835, 0.999, 0.0571], ["Si", 0.6658, 0.1674, 0.0571], ["Si", 0.8338, 0.4999, 0.0574], ["Si", 0.0014, 0.8335, 0.0571], ["Si", 0.9996, 0.3322, 0.0576], ["C", 0.1667, 0.5, 0.0716], ["C", 0.3333, 0.8333, 0.0716], ["C", 0.1667, 1.0, 0.0716], ["C", 0.3333, 0.3333, 0.0716], ["C", 0.5, 0.6667, 0.0716], ["C", 0.5, 0.1667, 0.0716], ["C", 0.6667, 0.5, 0.0716], ["C", 0.8333, 0.8333, 0.0716], ["C", 0.6667, 1.0, 0.0716], ["C", 0.8333, 0.3333, 0.0716], ["C", 0.0, 0.6667, 0.0716], ["C", 0.0, 0.1667, 0.0716], ["Si", 0.1667, 0.5, 0.1148], ["Si", 0.3333, 0.8333, 0.1148], ["Si", 0.1667, 1.0, 0.1148], ["Si", 0.3333, 0.3333, 0.1148], ["Si", 0.5, 0.6667, 0.1148], ["Si", 0.5, 0.1667, 0.1148], ["Si", 0.6667, 0.5, 0.1148], ["Si", 0.8333, 0.8333, 0.1148], ["Si", 0.6667, 1.0, 0.1148], ["Si", 0.8333, 0.3333, 0.1148], ["Si", 0.0, 0.6667, 0.1148], ["Si", 0.0, 0.1667, 0.1148], ["C", 0.1667, 0.6667, 0.1292], ["C", 0.3333, 0.0, 0.1292], ["C", 0.1667, 0.1667, 0.1292], ["C", 0.3333, 0.5, 0.1292], ["C", 0.5, 0.8333, 0.1292], ["C", 0.5, 0.3333, 0.1292], ["C", 0.6667, 0.6667, 0.1292], ["C", 0.8333, 0.0, 0.1292], ["C", 0.6667, 0.1667, 0.1292], ["C", 0.8333, 0.5, 0.1292], ["C", 0.0, 0.8333, 0.1292], ["C", 0.0, 0.3333, 0.1292], ["Si", 0.1667, 0.6667, 0.1722], ["Si", 0.3333, 0.0, 0.1722], ["Si", 0.1667, 0.1667, 0.1722], ["Si", 0.3333, 0.5, 0.1722], ["Si", 0.5, 0.8333, 0.1722], ["Si", 0.5, 0.3333, 0.1722], ["Si", 0.6667, 0.6667, 0.1722], ["Si", 0.8333, 0.0, 0.1722], ["Si", 0.6667, 0.1667, 0.1722], ["Si", 0.8333, 0.5, 0.1722], ["Si", 0.0, 0.8333, 0.1722], ["Si", 0.0, 0.3333, 0.1722], ["C", 1.0, 0.5, 0.1865], ["C", 0.1667, 0.8333, 0.1865], ["C", 0.0, 0.0, 0.1865], ["C", 0.1667, 0.3333, 0.1865], ["C", 0.3333, 0.6667, 0.1865], ["C", 0.3333, 0.1667, 0.1865], ["C", 0.5, 0.5, 0.1865], ["C", 0.6667, 0.8333, 0.1865], ["C", 0.5, 1.0, 0.1865], ["C", 0.6667, 0.3333, 0.1865], ["C", 0.8333, 0.6667, 0.1865], ["C", 0.8333, 0.1667, 0.1865], ["Si", 1.0, 0.5, 0.2296], ["Si", 0.1667, 0.8333, 0.2296], ["Si", 0.0, 0.0, 0.2296], ["Si", 0.1667, 0.3333, 0.2296], ["Si", 0.3333, 0.6667, 0.2296], ["Si", 0.3333, 0.1667, 0.2296], ["Si", 0.5, 0.5, 0.2296], ["Si", 0.6667, 0.8333, 0.2296], ["Si", 0.5, 1.0, 0.2296], ["Si", 0.6667, 0.3333, 0.2296], ["Si", 0.8333, 0.6667, 0.2296], ["Si", 0.8333, 0.1667, 0.2296], ["C", 0.1667, 0.6667, 0.244], ["C", 0.3333, 0.0, 0.244], ["C", 0.1667, 0.1667, 0.244], ["C", 0.3333, 0.5, 0.244], ["C", 0.5, 0.8333, 0.244], ["C", 0.5, 0.3333, 0.244], ["C", 0.6667, 0.6667, 0.244], ["C", 0.8333, 0.0, 0.244], ["C", 0.6667, 0.1667, 0.244], ["C", 0.8333, 0.5, 0.244], ["C", 0.0, 0.8333, 0.244], ["C", 0.0, 0.3333, 0.244], ["H", 0.1667, 0.6667, 0.2684], ["H", 0.3333, 0.0, 0.2684], ["H", 0.1667, 0.1667, 0.2684], ["H", 0.3333, 0.5, 0.2684], ["H", 0.5, 0.8333, 0.2684], ["H", 0.5, 0.3333, 0.2684], ["H", 0.6667, 0.6667, 0.2684], ["H", 0.8333, 0.0, 0.2684], ["H", 0.6667, 0.1667, 0.2684], ["H", 0.8333, 0.5, 0.2684], ["H", 0.0, 0.8333, 0.2684], ["H", 0.0, 0.3333, 0.2684], ["O", 0.1276, 0.3186, 0.9618], ["O", 0.6508, 0.8346, 0.9637], ["Be", 0.7872, 0.5128, 0.8874], ["O", 0.2585, 0.7562, 0.7101], ["O", 0.245, 0.6203, 0.856], ["O", 0.7145, 0.1724, 0.7636], ["Be", 0.4604, 0.9925, 0.8044], ["O", 0.7186, 0.8057, 0.8106], ["O", 0.1214, 0.4818, 0.71], ["Be", 0.6553, 0.988, 0.9501], ["Ti", 0.5636, 0.5623, 0.8884], ["O", 0.5291, 0.8564, 0.861], ["Be", 0.2701, 0.6231, 0.6988], ["O", 0.3649, 0.467, 0.8685], ["O", 0.3552, 0.1935, 0.965], ["O", 0.34, 0.1924, 0.8676], ["O", 0.6931, 0.2134, 0.7052], ["Be", 0.5531, 0.6818, 0.7907], ["O", 0.6582, 0.9812, 0.9149], ["O", 0.2379, 0.1114, 0.8108], ["Be", 0.2639, 0.2637, 0.7984], ["Be", 0.7461, 0.1459, 0.7961], ["O", 0.3066, 0.036, 0.9181], ["O", 0.2316, 0.3625, 0.8162], ["Be", 0.7626, 0.1699, 0.7311], ["Be", 0.3036, 0.6627, 0.93], ["O", 0.661, 0.6901, 0.8591], ["Be", 0.7388, 0.6886, 0.829], ["O", 0.2192, 0.5079, 0.9148], ["Be", 0.4722, 0.6546, 0.6716], ["O", 0.3445, 0.3544, 0.7119], ["O", 0.0126, 0.3849, 0.8654], ["O", 0.7868, 0.1108, 0.865], ["Be", 0.354, 0.9282, 0.9381], ["O", 0.6836, 0.3803, 0.9611], ["Be", 0.472, 0.5096, 0.7106], ["Be", 0.9279, 0.0243, 0.7382], ["O", 0.3373, 0.1854, 0.6617], ["Be", 0.0301, 0.781, 0.8823], ["Be", 0.29, 0.0782, 0.7768], ["Ti", 0.1491, 0.0684, 0.8468], ["O", 0.7738, 0.5813, 0.8148], ["Be", 0.791, 0.1053, 0.9014], ["O", 0.3247, 0.2529, 0.7659], ["O", 0.6141, 0.413, 0.8746], ["O", 0.3641, 0.6582, 0.9623], ["Ti", 0.9644, 0.204, 0.8486], ["O", 0.9822, 0.4571, 0.7617], ["Be", 0.3776, 0.0813, 0.678], ["Be", 0.0003, 0.2065, 0.7782], ["Be", 0.223, 0.3784, 0.9321], ["Be", 0.9439, 0.3724, 0.8975], ["O", 0.8668, 0.5006, 0.7109], ["O", 0.9991, 0.9972, 0.6619], ["O", 0.6202, 0.3624, 0.7694], ["O", 0.3256, 0.6507, 0.6614], ["O", 0.8592, 0.7055, 0.6643], ["Be", 0.1891, 0.8461, 0.8286], ["Be", 0.6717, 0.525, 0.9506], ["O", 0.9586, 0.4378, 0.9625], ["O", 0.5337, 0.5342, 0.9627], ["O", 0.4898, 0.0349, 0.663], ["Be", 0.6005, 0.0351, 0.8539], ["O", 0.6386, 0.5887, 0.7172], ["Be", 0.8639, 0.9475, 0.8031], ["Be", 0.5136, 0.2509, 0.868], ["Be", 0.3214, 0.1807, 0.9323], ["O", 0.3647, 0.8137, 0.9153], ["O", 0.4375, 0.0767, 0.7782], ["O", 0.5036, 0.9918, 0.9621], ["O", 0.6684, 0.3631, 0.6624], ["Be", 0.5258, 0.6805, 0.9496], ["Ti", 0.9986, 0.1521, 0.6858], ["O", 0.8616, 0.1596, 0.6615], ["O", 0.155, 0.9465, 0.7603], ["O", 0.9085, 0.6738, 0.7546], ["Ti", 0.8333, 0.6941, 0.7162], ["O", 0.0066, 0.8158, 0.9149], ["Be", 0.1091, 0.9154, 0.9416], ["Be", 0.1865, 0.8355, 0.6952], ["Be", 0.3773, 0.7576, 0.8394], ["Be", 0.7386, 0.3637, 0.6922], ["O", 0.9256, 0.24, 0.915], ["O", 0.5075, 0.102, 0.8693], ["Be", 0.0842, 0.5275, 0.8474], ["O", 0.9636, 0.0289, 0.8312], ["Be", 0.5868, 0.2043, 0.7686], ["O", 0.9211, 0.6427, 0.8655], ["Be", 0.6, 0.0663, 0.6903], ["O", 0.8772, 0.1268, 0.7198], ["O", 0.1181, 0.3101, 0.7557], ["O", 0.1134, 0.1968, 0.8706], ["O", 0.5474, 0.9398, 0.7142], ["O", 0.5202, 0.6789, 0.9126], ["Be", 0.0028, 0.5002, 0.6942], ["O", 0.3013, 0.304, 0.9173], ["O", 0.0974, 0.1016, 0.7203], ["O", 0.451, 0.664, 0.8204], ["O", 0.544, 0.5324, 0.7821], ["O", 0.194, 0.8505, 0.9609], ["Be", 0.3394, 0.5023, 0.8323], ["Ti", 0.6083, 0.8012, 0.7242], ["Be", 0.9308, 0.629, 0.8277], ["O", 0.8281, 0.6627, 0.964], ["O", 0.0351, 0.986, 0.9614], ["O", 0.619, 0.0585, 0.8171], ["Be", 0.911, 0.5319, 0.7458], ["O", 0.1643, 0.3036, 0.6629], ["Be", 0.3444, 0.0433, 0.883], ["O", 0.8512, 0.4369, 0.9083], ["Be", 0.2243, 0.2637, 0.7379], ["O", 0.9201, 0.2497, 0.8049], ["Be", 0.2692, 0.5338, 0.8817], ["O", 0.335, 0.8599, 0.8208], ["O", 0.17, 0.9096, 0.8623], ["Be", 0.2833, 0.2951, 0.8819], ["O", 0.0419, 0.8376, 0.7065], ["O", 0.9967, 0.5006, 0.6608], ["Be", 0.8277, 0.4164, 0.943], ["Be", 0.9578, 0.2691, 0.9497], ["O", 0.4621, 0.4915, 0.6622], ["O", 0.5609, 0.7751, 0.7613], ["Be", 0.0413, 0.8044, 0.7756], ["O", 0.3164, 0.0062, 0.7087], ["Be", 0.594, 0.7761, 0.8408], ["O", 0.6226, 0.7971, 0.6636], ["Be", 0.8644, 0.7184, 0.9307], ["O", 0.7235, 0.5915, 0.9153], ["O", 0.4344, 0.6361, 0.7078], ["Be", 0.3846, 0.9036, 0.7182], ["Be", 0.0854, 0.4233, 0.7426], ["Be", 0.3285, 0.3291, 0.6767], ["O", 0.1584, 0.8517, 0.66], ["Be", 0.0089, 0.8506, 0.6717], ["Be", 0.6743, 0.506, 0.7886], ["O", 0.0473, 0.7883, 0.8105], ["O", 0.9992, 0.5284, 0.82], ["Be", 0.5185, 0.8489, 0.9], ["O", 0.9212, 0.0398, 0.7738], ["Be", 0.4841, 0.3817, 0.7671], ["Be", 0.9693, 0.4196, 0.7958], ["O", 0.8128, 0.1399, 0.9647], ["O", 0.8155, 0.8594, 0.7247], ["Be", 0.1502, 0.9823, 0.7262]]}, "definitions": "The barrier for holes is the channel's valence edge less the insulator's, and that for electrons is the insulator's conduction edge less the channel's. By our own rule, the glass's valence edge passes over one filled level for every 20 anions, which in oxides usually puts it 0.2 to 0.7 eV under the highest, and with nitrogen can put it further. Its conduction edge passes over up to as many empty levels that are spread over fewer than ten atoms.", "run_times": ["r²SCAN and HSE06 on the channel's crystal (8 atoms): 8 s on 16 vCPUs (Intel Xeon).", "melt, quench and vibrations of the glass with PET-MAD, 6 runs (143 atoms): 4,485 to 5,767 s each on 4 vCPUs (AMD EPYC).", "r²SCAN relaxation of the glass in the DFT code, 6 runs (143 atoms): 129 to 551 s each on 16 vCPUs (AMD EPYC, Intel Xeon).", "levels of the glass in the DFT code, once with HSE06 and twice with dielectric-dependent PBE0, 6 runs (143 atoms): 207 to 788 s each on 16 vCPUs (AMD EPYC, Intel Xeon).", "melt and quench of the insulator on the channel with PET-MAD, 10 runs (312 atoms): 1,276 to 2,235 s each on 16 vCPUs (AMD EPYC, Intel Xeon).", "r²SCAN relaxation of the stack in the DFT code, 10 runs (408 atoms): 140 to 283 s each on 16 vCPUs (AMD EPYC, Intel Xeon)."]}